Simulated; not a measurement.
{"formula": "MgPd12Pt3", "space_group": "P4/mmm", "property": "plasma frequency and Fermi velocity", "method": {"name": "r²SCAN", "program": "The DFT code and BoltzTraP2 26.3.1", "known_error": "In our tests on 28 metals, its plasma frequencies missed the measured ones by 13% in the median and were mostly too high, most of all in the magnets Fe and FeSn, at 1.7 and 2.6 times the measured."}, "notes": ["The sums over the Fermi surface are at 300 K, without spin–orbit coupling. The plasma frequency is Drude's, unscreened. All electrons are taken to have one mean free path λ, which isn't calculated. Correlations that make electrons heavier are left out.", "These are the figures of the magnetic order that is given, and can change much with that order.", "The remaining notes are on the crystal's structure and ground state.", "The magnetic orders were compared without spin–orbit coupling, which is strong on Pt, and can change which is lowest."], "caution": "Some of these results are doubtful; see the notes after them.", "structure": {"cell": {"a": 3.903, "c": 15.789}, "sites": [["Mg", "1a", 0, 0, 0], ["Pd", "1c", 0.5, 0.5, 0], ["Pd", "1d", 0.5, 0.5, 0.5], ["Pd", "2h", 0.5, 0.5, 0.2496], ["Pd", "4i", 0, 0.5, 0.1252], ["Pd", "4i", 0, 0.5, 0.3756], ["Pt", "1b", 0, 0, 0.5], ["Pt", "2g", 0, 0, 0.252]], "relaxed_in": "r²SCAN", "starting_structure": "a calculated one from the Alexandria database"}, "values": {"plasma_frequency_eV": 4.37, "rms_fermi_velocity_1e5_m_per_s": 2.76, "resistivity_times_mean_free_path_1e-16_ohm_m2": 9.4, "lowest_plasma_frequency_eV": 3.42, "highest_plasma_frequency_eV": 4.78, "resistivity_times_mean_free_path_along_best_axis_1e-16_ohm_m2": 7.98, "resistivity_times_mean_free_path_along_worst_axis_1e-16_ohm_m2": 14.6, "spin_polarisation_of_current_percent": 16}, "ground_state": {"method": "r²SCAN", "program": "dft", "energy_above_hull_meV_per_atom": 26, "magnetic_order": "ferromagnetic", "kind_of_order_is_decided_in_this_method": false}, "notes_on_the_results": {"notes": ["The plasma frequency is 4.78 eV in the ab plane and 3.42 along c, with a root mean square of 4.37.", "The resistivity times λ is 7.98 × 10⁻¹⁶ Ω m² in the ab plane and 14.6 along c, with a harmonic mean of 9.40.", "The mean plasma frequency is 3.33 eV for the majority spin and 2.84 eV for the minority spin, which add in squares. In these sums the two spins have 0.44 and 1.00 states per eV and atom, with root-mean-square velocities of 3.80 and 2.15 × 10⁵ m/s. With one relaxation time, the current's spin polarisation is 16%, in favour of the majority spin.", "A check of the slopes at some points suggests that the interpolation makes the plasma frequency about 5% too low.", "The remaining notes are on the crystal's structure and ground state.", "The magnetic order is undecided, since the lowest states are too close to rank with confidence. DFT often gives a metal weak moments that the real one lacks, so this one's may not be real.", "Spin–orbit coupling takes the ground state's largest spin moment from 0.36 to 0.15 μB."]}, "run_times": {"this_property": ["r²SCAN single point with band energies, 76 runs (16 atoms, 1,152 k-points, spin-polarised): from 44 s (bands at 160 k-points) to 4.2 min (bands at 264 k-points) on 16 vCPUs, summing to 2.7 h.", "BoltzTraP2, band interpolation and Boltzmann transport, 5 runs (16 atoms): from 11 s (41 bands, 44 irreducible k-points) to 33 s (41 bands, 1,377 irreducible k-points) on 4 vCPUs (AMD EPYC), summing to 98 s.", "BoltzTraP2, band interpolation and Boltzmann transport, 2 runs (16 atoms, 41 bands): 99 s (3,750 irreducible k-points) and 9.3 min (10,008 irreducible k-points) on 32 vCPUs (Intel Xeon).", "Together these used 49 vCPU-hours."]}}